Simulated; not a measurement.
{"formula": "LaCo2Ga2B", "space_group": "P4/mmm", "property": "plasma frequency and Fermi velocity", "method": {"name": "r²SCAN", "program": "The DFT code and BoltzTraP2 26.3.1", "known_error": "In our tests on 28 metals, its plasma frequencies missed the measured ones by 13% in the median and were mostly too high, most of all in the magnets Fe and FeSn, at 1.7 and 2.6 times the measured."}, "notes": ["BoltzTraP2 interpolated the bands from 531 irreducible k-points. The sums over the Fermi surface are at 300 K, without spin–orbit coupling. The plasma frequency is Drude's, unscreened. All electrons are taken to have one mean free path λ, which isn't calculated. Correlations that make electrons heavier are left out.", "These are the figures of the magnetic order that is given, and can change much with that order.", "The remaining notes are on the crystal's structure and ground state.", "r²SCAN puts the magnetic metals Cr, Fe and Co too low in energy beside many of their compounds, so one that has been made can seem unstable, most of all where that element is among its competing phases.", "r²SCAN can give a metal moments that are too large, or that the real one lacks, and can choose the wrong order."], "values": {"plasma_frequency_eV": 3.34, "rms_fermi_velocity_1e5_m_per_s": 4.09, "resistivity_times_mean_free_path_1e-16_ohm_m2": 19.8, "lowest_plasma_frequency_eV": 2.57, "highest_plasma_frequency_eV": 3.67, "resistivity_times_mean_free_path_along_best_axis_1e-16_ohm_m2": 16.9, "resistivity_times_mean_free_path_along_worst_axis_1e-16_ohm_m2": 30.4, "spin_polarisation_of_current_percent": 76}, "structure": {"cell": {"a": 4.009, "c": 5.648}, "sites": [["La", "1a", 0, 0, 0], ["Co", "2e", 0, 0.5, 0.5], ["Ga", "2h", 0.5, 0.5, 0.2493], ["B", "1b", 0, 0, 0.5]], "relaxed_in": "r²SCAN", "starting_structure": "a calculated one from the Alexandria database"}, "ground_state": {"method": "r²SCAN", "program": "dft", "energy_above_hull_meV_per_atom": 81, "magnetic_order": "ferromagnetic"}, "notes_on_the_results": {"notes": ["The plasma frequency is 3.67 eV in the ab plane and 2.57 along c, with a root mean square of 3.34.", "The resistivity times λ is 16.9 × 10⁻¹⁶ Ω m² in the ab plane and 30.4 along c, with a harmonic mean of 19.8.", "The mean plasma frequency is 3.14 eV for the majority spin and 1.16 eV for the minority spin, which add in squares. In these sums the two spins have 0.30 and 0.09 states per eV and atom, with root-mean-square velocities of 4.37 and 2.97 × 10⁵ m/s. With one relaxation time, the current's spin polarisation is 76%, in favour of the majority spin."]}, "run_times": {"this_property": ["r²SCAN single point with band energies (6 atoms, 864 k-points, bands at 90 k-points, spin-polarised): 25 s on 4 vCPUs (AMD EPYC).", "r²SCAN single point with band energies, 4 runs (6 atoms, 864 k-points, spin-polarised): from 11 s (bands at 205 k-points) to 16 s (bands at 531 k-points) on 16 vCPUs (AMD EPYC), summing to 55 s.", "BoltzTraP2, band interpolation and Boltzmann transport, 3 runs (6 atoms, 6 bands): from 6 s (531 irreducible k-points) to 8 s (205 irreducible k-points) on 4 vCPUs (AMD EPYC), summing to 21 s.", "Together these used 18 vCPU-minutes."]}}